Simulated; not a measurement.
{"formula": "Ti5Ge2Si2", "space_group": "Cmce", "property": "electric field gradients and quadrupole couplings", "method": {"name": "r²SCAN", "program": "dft", "known_error": "In our tests on 74 crystals, none a known magnet or with a U, 83 quadrupole couplings lay typically 10% from the measured ones, but small ones can be far off, and in four salts with nearly degenerate d orbitals Fe's Mössbauer splittings were mostly 1.6 to 3 times too large."}, "notes": ["The gradients are for atoms at rest. Vzz is the tensor's principal value of largest size. A coupling is the size of eQVzz/h, for the isotope's tabulated quadrupole moment Q (Stone, IAEA, INDC(NDS)-0833, 2021). A site's number counts its element's sites in the structure's order.", "The gradients are those of the magnetic state, whose order, uneven filling of the orbitals or slight distortion can give a site a gradient or an asymmetry that the structure's symmetry forbids. Where it makes a site's atoms differ, the largest is given. An NQR line leaves out the hyperfine field of that order, which would split it."], "caution": "Some of these results are doubtful; see the notes after them.", "values": {"sites": {"Ti1": {"Vzz_1e21_V_per_m2": 1.01, "asymmetry": 0.68, "Vzz_axis": "along a (towards a neighbouring Ge)", "isotope": "49Ti", "quadrupole_coupling_size_MHz": 6.02, "highest_NQR_line_MHz": 1.23}, "Ti2": {"Vzz_1e21_V_per_m2": 1.97, "asymmetry": 0.72, "Vzz_axis": "at 74° to its shortest bond (to Si)", "isotope": "49Ti", "quadrupole_coupling_size_MHz": 11.8, "highest_NQR_line_MHz": 2.38}, "Ge": {"Vzz_1e21_V_per_m2": 8.77, "asymmetry": 0.24, "isotope": "73Ge", "quadrupole_coupling_size_MHz": 41.6, "highest_NQR_line_MHz": 6.9}, "Si": {"Vzz_1e21_V_per_m2": 1.88, "asymmetry": 0.04}}}, "structure": {"cell": {"a": 12.778, "b": 6.72, "c": 6.643}, "sites": [["Ti", "4a", 0, 0, 0], ["Ti", "16g", 0.1326, 0.1684, 0.3305], ["Ge", "8d", 0.2072, 0, 0], ["Si", "8f", 0, 0.1279, 0.6271]], "relaxed_in": "r²SCAN", "starting_structure": "a calculated one from the Alexandria database"}, "ground_state": {"method": "r²SCAN", "program": "dft", "energy_above_hull_meV_per_atom": 25, "magnetic_order": "ferromagnetic", "kind_of_order_is_decided_in_this_method": false}, "notes_on_the_results": {"notes": ["At Ge and Si, a coarser mesh of k-points may change the gradient by up to a quarter, or by 0.04 × 10²¹ V/m² where it is small.", "The remaining notes are on the crystal's structure and ground state.", "The magnetic order is undecided, since the lowest states are too close to rank with confidence. DFT often gives a metal weak moments that the real one lacks, so this one's may not be real."]}, "run_times": {"this_property": ["r²SCAN single point with electric field gradients, 2 runs (18 atoms, spin-polarised): 66 s (320 k-points) and 88 s (720 k-points) on 16 vCPUs (AMD EPYC)."]}}